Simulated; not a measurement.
{"formula": "Tl2SrCaBr6", "space_group": "R3", "property": "spin–orbit splittings at the band edges", "method": {"name": "r²SCAN with spin–orbit coupling", "program": "dft", "known_error": "In our tests on 11 semiconductors with no atom heavier than tellurium, r²SCAN's split-off energies were typically 5% under the measured ones (in Carrier and Wei, arXiv:cond-mat/0403409), while its gaps are usually too narrow, and its spin splittings have had only one test against measurement (Sakano et al., arXiv:1205.3005)."}, "notes": ["The bands, and so the gap, were made self-consistent with spin–orbit coupling, with no atom moved.", "The ground state's gap with the coupling is from another run, whose band edges were sought in another way.", "Coordinates of k are in the reciprocal axes of the conventional cell.", "The remaining notes are on the crystal's structure and ground state.", "Without spin–orbit coupling, the gap in r²SCAN+rVV10 of a halide of Tl or Pb is typically about 10% too narrow.", "With spin–orbit coupling a gap in r²SCAN+rVV10 is usually too narrow, so it needn't be nearer the real one than the gap without."], "values": {"r²SCAN_gap_without_the_coupling_eV": 4.53, "r²SCAN_gap_with_the_coupling_eV": 4.08, "valence_top_at": "near k = (0.08, 0.25, 0.08)", "conduction_bottom_at": "near k = (0.17, 0.42, 1)", "valence_spin_splitting_meV": 120, "conduction_spin_splitting_meV": 160, "conduction_spin_splitting_coefficient_α_eV_Å": 0.65}, "structure": {"cell": {"a": 7.999, "c": 19.481}, "sites": [["Tl", "3a", 0, 0, 0], ["Tl", "3a", 0, 0, 0.4986], ["Sr", "3a", 0, 0, 0.2198], ["Ca", "3a", 0, 0, 0.7184], ["Br", "9b", 0.0719, 0.339, 0.7918], ["Br", "9b", 0.0789, 0.7193, 0.2939]], "relaxed_in": "r²SCAN+rVV10", "starting_structure": "a calculated one from the Alexandria database"}, "ground_state": {"method": "r²SCAN+rVV10", "program": "dft", "energy_above_hull_meV_per_atom": 52, "magnetic_order": "none"}, "notes_on_the_results": {"notes": ["Without the coupling, neither edge is a threefold level that lies clear of the other bands, so no split-off energy is given.", "Spins at the valence edge: the band's two branches lie 124 meV apart. The edge is a valley away from the k-points at which time reversal makes them meet, so it has no linear coefficient. Of such points the band comes nearest to the edge at the zone-boundary point k = (0, 0, 1.5), 21 meV lower, near which its branches part by 2αk, with α of 0.11 eV Å across [0 0 1] and under 0.05 along it.", "Spins at the conduction edge: the band's two branches lie 162 meV apart. The edge lies 0.131 Å⁻¹ from the zone-boundary point k = (0, 0.5, 1), where time reversal makes them meet, and 40 meV lower than the band there. Near that point they part by 2αk, with a linear coefficient α of 0.65 eV Å roughly along [1 0 0], 0.20 roughly along [1 3 1], and next to nothing at right angles to both. The spins mix Rashba's pattern with Dresselhaus's. Their component along any one axis makes up at most 88% of their squared length, with each direction of k weighted by its splitting squared. The points that are equivalent to it, or nearly, have other axes, and over them all the share is 56%. Rashba's pattern makes up 53% of the spins' squared length, with the same weights."]}, "run_times": {"this_property": ["r²SCAN single point, 2 runs (10 atoms): 14 s (3×3×3 k-mesh) and 30 s (5×5×5 k-mesh) on 4 vCPUs (Intel Xeon).", "r²SCAN single point with band energies, 2 runs (10 atoms, 3×3×3 k-mesh): 29 s (bands at 25 k-points) and 47 s (bands at 47 k-points) on 4 vCPUs (Intel Xeon).", "r²SCAN+SOC single point with band energies (10 atoms, 3×3×3 k-mesh, with a search for the band edges over many further k-points): 42 s on 16 vCPUs (Intel Xeon).", "Together these used 19 vCPU-minutes."]}}